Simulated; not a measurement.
{"material": "amorphous Si₀.₆Hf₀.₄O₂ on 4H-SiC", "family": "amorphous insulators on GaN and silicon carbide", "design": {"channel": "4H-SiC", "host": "Si", "guest": "Hf", "share": 0.4, "nitrogen": 0}, "what": "one cell of amorphous Si₀.₆Hf₀.₄O₂", "formula": "Hf14O70Si21", "method": "Quenched from the melt with the learned potential PET-MAD, which also gave the vibrations, and relaxed with its cell in r²SCAN (our DFT code). The gap with vibrations is from one snapshot, so its difference from the gap at rest is noisy. A gap is at Γ. It passes over one filled level for every 20 anions, and up to as many empty ones that are spread over fewer than ten atoms. The optical permittivity is from r²SCAN in VASP.", "check_against_measurements": {"summary": "Barriers for holes were compared with 18 photoemission values from three groups, mostly of simple oxides on GaN. A change of insulator within one group's values was 0.63 eV off, against 1.03 eV for predicting no change, but among the metal oxides alone it was hardly better than predicting no change. Barriers for electrons failed the same check (1.6 eV off, no better than no change), and oxynitrides, the interface's own dipole and the other properties are unchecked.", "properties": {"barrier for holes": {"bar": "missed, with an error in a change of 0.63 eV, where 0.5 was allowed and predicting no change gives 1.03", "least_change_taken_as_resolved": "0.65 eV"}}, "failed": {"barrier for electrons": "an error in a change of 1.63 eV, against a bar of 0.50 and 1.60 for predicting no change"}}, "known_limit": "Against 12 measured cases on GaN and SiC, ten of this method's conduction edges were within about 0.8 eV, as often high as low. MgO's was about 3 eV too low, and that of an oxide of Al and Ti 1.5 eV too high. So a change in the barrier for electrons between insulators was no better than predicting none.", "caveats": ["By our own rule, a cell is partly crystallised if its cations' strongest Bragg peak is over half a perfect crystal's. Glassy ones have 0.15 to 0.4 of it, and some lie between.", "The hybrid's gaps of these glasses can miss those of real films by about 2 eV either way. Silica's is 9.9 eV against a measured 8.9 (Afanas'ev and Stesmans, 2000), and MgO's barriers on GaN are 2.3 eV for holes and 0.1 for electrons, against a measured 1.2 and 2.8 (Supardan and colleagues, 2019)."], "quench_ps": 14.1, "partly_crystallised": false, "density_g_cm3": 4.31, "optical_permittivity_zz": 2.585, "gap_ev": {"r2scan": 5.1, "hse06": 6.223, "dielectric_dependent_pbe0": 8.322, "dielectric_dependent_pbe0_with_vibrations": 7.976}, "cations": {"Hf": {"anions_around": 5.357, "median_bond_angstrom": 2.029}, "Si": {"anions_around": 4.0, "median_bond_angstrom": 1.621}}, "largest_force_left_ev_angstrom": 0.025, "structure_from_learned_potential": {"lattice_angstrom": [[11.705, 0.0, 0.0], [0.0, 11.705, 0.0], [0.0, 0.0, 11.705]], "sites_fractional": [["O", 0.1588, 0.5302, 0.2103], ["O", 0.3027, 0.3182, 0.793], ["O", 0.3122, 0.3478, 0.2433], ["O", 0.1838, 0.3515, 0.5959], ["O", 0.6471, 0.2516, 0.8499], ["O", 0.9095, 0.5916, 0.813], ["Hf", 0.2346, 0.2702, 0.4234], ["Si", 0.5199, 0.3391, 0.5017], ["Si", 0.8573, 0.5253, 0.3122], ["Hf", 0.3377, 0.7279, 0.7417], ["Hf", 0.0374, 0.6279, 0.7054], ["Hf", 0.3872, 0.5645, 0.5201], ["Si", 0.9692, 0.9406, 0.1742], ["O", 0.1736, 0.17, 0.3035], ["O", 0.4224, 0.2372, 0.9647], ["O", 0.7412, 0.4068, 0.9845], ["Si", 0.1918, 0.0732, 0.21], ["O", 0.3657, 0.1607, 0.4337], ["O", 0.52, 0.8942, 0.5968], ["Si", 0.5606, 0.9887, 0.6851], ["O", 0.2505, 0.9606, 0.2661], ["O", 0.325, 0.5135, 0.6751], ["Si", 0.9222, 0.8968, 0.6336], ["Hf", 0.4218, 0.2529, 0.1408], ["O", 0.3719, 0.5411, 0.1423], ["O", 0.6542, 0.0816, 0.6424], ["O", 0.6796, 0.5974, 0.8385], ["O", 0.6564, 0.8217, 0.3628], ["O", 0.9007, 0.4261, 0.3972], ["O", 0.9637, 0.6113, 0.2823], ["Si", 0.7569, 0.284, 0.9245], ["Si", 0.836, 0.0702, 0.0072], ["O", 0.933, 0.9097, 0.3029], ["Si", 0.7531, 0.9068, 0.8299], ["O", 0.4953, 0.1499, 0.2432], ["O", 0.9945, 0.8245, 0.1055], ["O", 0.0359, 0.1668, 0.7289], ["O", 0.573, 0.221, 0.4416], ["Hf", 0.7274, 0.1853, 0.5366], ["O", 0.7746, 0.0873, 0.4173], ["O", 0.2251, 0.0714, 0.6377], ["O", 0.7766, 0.193, 0.0273], ["O", 0.2437, 0.7764, 0.1372], ["Si", 0.5091, 0.5177, 0.1376], ["O", 0.7535, 0.5912, 0.3782], ["O", 0.3177, 0.8915, 0.7526], ["O", 0.8496, 0.9494, 0.7398], ["Hf", 0.092, 0.4572, 0.9534], ["O", 0.8009, 0.4739, 0.1962], ["O", 0.9832, 0.7777, 0.6615], ["Hf", 0.4936, 0.2996, 0.8049], ["O", 0.1235, 0.4635, 0.7788], ["O", 0.7497, 0.9924, 0.9363], ["Si", 0.5518, 0.5799, 0.8903], ["O", 0.3923, 0.382, 0.4747], ["O", 0.8598, 0.2797, 0.5761], ["O", 0.4473, 0.0703, 0.7259], ["O", 0.6228, 0.9135, 0.7844], ["O", 0.9526, 0.0898, 0.9317], ["O", 0.5671, 0.5593, 0.2553], ["Hf", 0.1082, 0.5715, 0.3825], ["O", 0.0156, 0.9916, 0.5937], ["O", 0.8577, 0.009, 0.1269], ["O", 0.3742, 0.7218, 0.5788], ["O", 0.5267, 0.381, 0.1287], ["O", 0.8213, 0.6115, 0.0165], ["Si", 0.2659, 0.4563, 0.1664], ["Si", 0.2598, 0.8197, 0.269], ["Si", 0.8017, 0.6459, 0.8828], ["Si", 0.8291, 0.4807, 0.062], ["O", 0.1479, 0.7437, 0.3201], ["O", 0.0872, 0.2686, 0.9167], ["Hf", 0.0959, 0.6962, 0.141], ["Si", 0.4834, 0.1209, 0.3779], ["O", 0.5084, 0.4533, 0.8529], ["Hf", 0.2513, 0.2136, 0.943], ["O", 0.1799, 0.6859, 0.7622], ["Hf", 0.5067, 0.8279, 0.4406], ["O", 0.8314, 0.8721, 0.5342], ["O", 0.4627, 0.6714, 0.8406], ["O", 0.258, 0.0784, 0.8539], ["Hf", 0.7877, 0.9222, 0.3853], ["O", 0.1094, 0.6144, 0.9943], ["O", 0.5391, 0.6396, 0.4593], ["Si", 0.9843, 0.1984, 0.852], ["O", 0.6065, 0.4352, 0.4493], ["O", 0.083, 0.194, 0.5091], ["O", 0.5421, 0.3177, 0.6358], ["O", 0.2675, 0.1411, 0.1057], ["O", 0.2715, 0.5745, 0.4122], ["O", 0.1178, 0.3958, 0.3901], ["Si", 0.2356, 0.4105, 0.7085], ["O", 0.9546, 0.4289, 0.04], ["O", 0.3763, 0.7956, 0.3366], ["O", 0.0732, 0.0309, 0.1545], ["Si", 0.6206, 0.5583, 0.3814], ["Si", 0.3117, 0.0258, 0.7382], ["Hf", 0.0001, 0.361, 0.5198], ["O", 0.0389, 0.5416, 0.5512], ["O", 0.5597, 0.586, 0.0294], ["O", 0.7936, 0.7823, 0.8714], ["O", 0.2297, 0.3923, 0.0426], ["O", 0.8723, 0.2799, 0.8436], ["O", 0.5227, 0.9957, 0.4], ["Si", 0.0905, 0.1045, 0.6166]]}, "structure_after_r2scan": {"lattice_angstrom": [[11.491, -0.249, 0.308], [-0.249, 11.854, 0.513], [0.308, 0.513, 11.941]], "sites_fractional": [["O", 0.1576, 0.5269, 0.2148], ["O", 0.2969, 0.3144, 0.8002], ["O", 0.3057, 0.3427, 0.2409], ["O", 0.1236, 0.3597, 0.657], ["O", 0.6442, 0.2689, 0.8458], ["O", 0.9273, 0.5893, 0.8206], ["Hf", 0.2274, 0.2593, 0.4008], ["Si", 0.515, 0.3393, 0.4934], ["Si", 0.863, 0.5345, 0.2998], ["Hf", 0.3674, 0.7574, 0.7155], ["Hf", 0.0535, 0.6327, 0.6968], ["Hf", 0.3794, 0.5573, 0.5057], ["Si", 0.9639, 0.9369, 0.1699], ["O", 0.146, 0.1613, 0.305], ["O", 0.4211, 0.2459, 0.9661], ["O", 0.739, 0.3784, 0.0073], ["Si", 0.1765, 0.0741, 0.214], ["O", 0.352, 0.1524, 0.4255], ["O", 0.4948, 0.8862, 0.62], ["Si", 0.5587, 0.9808, 0.6907], ["O", 0.2343, 0.9623, 0.2683], ["O", 0.3251, 0.489, 0.657], ["Si", 0.9342, 0.9006, 0.6418], ["Hf", 0.4216, 0.2548, 0.1373], ["O", 0.3738, 0.5476, 0.1466], ["O", 0.6549, 0.0684, 0.6241], ["O", 0.6919, 0.5804, 0.8263], ["O", 0.6604, 0.831, 0.3895], ["O", 0.9294, 0.4637, 0.3973], ["O", 0.9676, 0.6257, 0.2524], ["Si", 0.7485, 0.2739, 0.9294], ["Si", 0.8173, 0.0493, 0.0106], ["O", 0.9377, 0.8985, 0.3012], ["Si", 0.7548, 0.8915, 0.8352], ["O", 0.4977, 0.1566, 0.2451], ["O", 0.0015, 0.834, 0.0994], ["O", 0.0314, 0.1568, 0.7449], ["O", 0.5635, 0.2203, 0.4422], ["Hf", 0.7271, 0.1805, 0.513], ["O", 0.7788, 0.0942, 0.396], ["O", 0.2384, 0.0863, 0.6673], ["O", 0.7425, 0.1609, 0.0173], ["O", 0.2549, 0.7918, 0.1383], ["Si", 0.5111, 0.5257, 0.1234], ["O", 0.7553, 0.5988, 0.3551], ["O", 0.3063, 0.8925, 0.7776], ["O", 0.8591, 0.9438, 0.7478], ["Hf", 0.0983, 0.4707, 0.9673], ["O", 0.8078, 0.4593, 0.2057], ["O", 0.9833, 0.7769, 0.663], ["Hf", 0.491, 0.311, 0.7991], ["O", 0.1465, 0.4909, 0.8046], ["O", 0.747, 0.9591, 0.9455], ["Si", 0.5552, 0.5811, 0.8697], ["O", 0.387, 0.378, 0.4626], ["O", 0.8579, 0.2729, 0.5563], ["O", 0.4564, 0.0632, 0.7408], ["O", 0.6272, 0.9059, 0.7845], ["O", 0.9417, 0.0861, 0.944], ["O", 0.5831, 0.5643, 0.2265], ["Hf", 0.0963, 0.5728, 0.3766], ["O", 0.0406, 0.9935, 0.61], ["O", 0.8415, 0.992, 0.1337], ["O", 0.3942, 0.7153, 0.5581], ["O", 0.5204, 0.3905, 0.1209], ["O", 0.8127, 0.5873, 0.0138], ["Si", 0.2643, 0.458, 0.1675], ["Si", 0.2598, 0.8265, 0.267], ["Si", 0.8085, 0.6307, 0.8806], ["Si", 0.8269, 0.4596, 0.07], ["O", 0.1439, 0.7429, 0.316], ["O", 0.0869, 0.2679, 0.9206], ["Hf", 0.1013, 0.7075, 0.1367], ["Si", 0.4784, 0.1226, 0.3792], ["O", 0.4988, 0.4605, 0.8403], ["Hf", 0.2471, 0.2103, 0.9502], ["O", 0.2082, 0.6947, 0.7126], ["Hf", 0.4971, 0.8293, 0.4452], ["O", 0.8473, 0.8975, 0.5409], ["O", 0.4787, 0.6767, 0.8095], ["O", 0.2661, 0.0746, 0.88], ["Hf", 0.7984, 0.9293, 0.392], ["O", 0.1123, 0.6249, 0.0009], ["O", 0.5314, 0.6312, 0.4252], ["Si", 0.9832, 0.1981, 0.8627], ["O", 0.609, 0.4313, 0.4255], ["O", 0.1039, 0.202, 0.53], ["O", 0.5324, 0.3214, 0.6268], ["O", 0.2653, 0.1495, 0.1173], ["O", 0.2606, 0.5839, 0.4113], ["O", 0.1312, 0.3965, 0.413], ["Si", 0.2245, 0.4111, 0.7267], ["O", 0.9548, 0.4154, 0.0471], ["O", 0.3782, 0.8126, 0.3322], ["O", 0.0636, 0.0395, 0.1483], ["Si", 0.62, 0.5584, 0.3553], ["Si", 0.3154, 0.0263, 0.7649], ["Hf", 0.0082, 0.3669, 0.5375], ["O", 0.0408, 0.5507, 0.5545], ["O", 0.5533, 0.5922, 0.0046], ["O", 0.7895, 0.7647, 0.8722], ["O", 0.2321, 0.4021, 0.0489], ["O", 0.872, 0.2781, 0.8528], ["O", 0.5146, 0.9996, 0.4161], ["Si", 0.1038, 0.1096, 0.6397]]}, "run_times": ["r²SCAN and HSE06 on the channel's crystal in our DFT code (8 atoms): 8 s on 16 vCPUs (Intel Xeon).", "melt, quench and vibrations of the glass with PET-MAD, 6 runs (105 atoms): 2,410 to 2,754 s each on 4 vCPUs (AMD EPYC).", "r²SCAN relaxation of the glass in our DFT code, 6 runs (105 atoms): 123 to 707 s each on 16 vCPUs (AMD EPYC, Intel Xeon).", "levels of the glass in our DFT code, once with HSE06 and twice with dielectric-dependent PBE0, 6 runs (105 atoms): 325 to 522 s each on 16 vCPUs (AMD EPYC).", "melt and quench of the insulator on the channel with PET-MAD, 10 runs (285 atoms): 1,143 to 1,670 s each on 16 vCPUs (AMD EPYC).", "r²SCAN relaxation of the stack in our DFT code, 10 runs (381 atoms): 181 to 527 s each on 16 vCPUs (AMD EPYC, Intel Xeon)."]}